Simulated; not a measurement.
{"material": "amorphous B₄₇N₂₉Si₂₄ at 2.443 g/cm³", "family": "covalent amorphous films", "design": {"base": "B", "second": "Si", "second_percent": 24, "third": "N", "third_percent": 29, "fourth": null, "fourth_percent": 0, "packing": 87}, "nominal_atomic_percent": {"B": 47.0, "N": 29.0, "Si": 24.0}, "method": "One cell of this glass, which learned potentials quenched from the melt and DFT then relaxed. One cell's values scatter about the glass's. Springs hindered gas molecules from forming while it was hot, and where there is Si they also hinder any O from bonding to C or H. The density is an input. So fast a quench leaves far more dangling bonds than a real film has, and the composition may really crystallise or unmix. VASP then calculated the cells in r²SCAN+rVV10 at one k-point, without spin. A cell counts as relaxed if no force is over 0.15 eV/Å. A learned potential proposes how the ions follow a strain or a field, and directions in which it slides are pinned. That can leave one cell's modulus a fifth too high. The moduli are Voigt's averages, an upper bound. Neighbours are counted within 0.4 Å of the sum of their covalent radii but not across four-membered rings, and their means are over the atoms other than hydrogen. The mean bond length averages each kind of bond's median, and leaves out bonds to hydrogen. The formation energy is from the elements' crystals and molecules, whose runs had their own cutoff and k-meshes, with no correction. The electrons' responses are plain r²SCAN's. The spectrum is of independent electrons on a finer mesh, with the empty bands raised by HSE06's shift. The index is at 633 nm, from ε∞ in a finite field, with that spectrum's dispersion. A defect's absorption can pull a cell's index below √ε∞.", "check_against_measurements": {"summary": "Against measurements on deposited films, at their measured densities, this method's mean error, and its root-mean-square error in a change, were: Young's modulus 15% high and 31% (9 cases, and 4 with no value); index 31% high and 76% (10 cases, and 7 with no value); dielectric constant κ 4% low and 23% (13 cases, and 1 with no value). Over amorphous materials of all sorts, they were 1% high and 2% for 50 bond lengths, and 1% high and 13% for 53 coordination numbers. The index did no better than predicting no change. No formation energy or thermal conductivity was compared.", "properties": {"Young's modulus": {"bar": "missed, with an error in a change of 31%, against a bar of 22% and 143% for predicting no change", "least_change_taken_as_resolved": "37%"}, "dielectric constant κ": {"bar": "missed, with an error in a change of 23%, against a bar of 15% and 40% for predicting no change", "least_change_taken_as_resolved": "27%"}, "mean bond length": {"bar": "missed, with an error in a change of 2.7% among films, against a bar of 2% and 22% for predicting no change", "least_change_taken_as_resolved": "4%"}, "mean coordination number": {"bar": "missed, with an error in a change of 13% (15% among films), against a bar of 10% and 69% for predicting no change", "least_change_taken_as_resolved": "17%"}}, "failed": {"refractive index": "an error in a change of 76%, against a bar of 3.5% and 18% for predicting no change"}}, "atoms_in_the_cell": {"B": 47, "N": 29, "Si": 24}, "density_g_per_cm3": 2.443, "youngs_modulus_gpa": 197.966, "mean_coordination": 3.98, "mean_bond_length_angstrom": 1.78, "formation_energy_ev_per_atom": -0.389, "pressure_gpa": 1.114, "bulk_modulus_gpa": 123.692, "shear_modulus_gpa": 80.262, "hse06_gap_between_levels_at_gamma_ev": 1.117, "failures": ["It gave no response to a field. Its ε∞ was very uneven or far too large, as a level in the gap can make it, and is left out."], "structure_from_the_learned_potential": {"cubic_cell_side_angstrom": 10.259, "positions_angstrom": {"B": [[5.742, 3.795, 1.799], [3.928, 1.33, 2.291], [9.076, 6.481, 2.295], [6.575, 9.823, 1.219], [0.144, 2.868, 9.823], [1.417, 9.324, 0.271], [0.421, 3.463, 6.401], [2.583, 7.712, 7.166], [5.401, 0.092, 0.008], [0.683, 7.749, 3.661], [4.673, 1.526, 0.713], [7.1, 2.789, 8.276], [6.423, 1.255, 0.857], [9.716, 10.21, 6.948], [9.72, 0.559, 9.643], [2.792, 9.705, 8.772], [6.896, 7.113, 0.451], [5.908, 10.146, 8.633], [9.678, 4.705, 7.105], [8.496, 3.948, 2.884], [7.669, 8.652, 0.793], [0.889, 6.966, 1.234], [7.738, 4.256, 8.365], [2.261, 3.227, 2.089], [5.532, 2.06, 2.141], [6.881, 4.548, 2.707], [1.894, 4.863, 0.113], [2.26, 6.686, 5.404], [6.289, 4.004, 7.369], [0.318, 0.086, 3.622], [7.654, 7.308, 1.921], [2.243, 1.644, 4.019], [5.845, 9.533, 2.763], [2.247, 7.302, 9.507], [0.238, 2.747, 3.701], [3.742, 0.082, 0.759], [6.675, 5.557, 7.954], [4.942, 9.067, 1.235], [1.79, 3.313, 8.209], [0.408, 4.745, 2.15], [2.607, 5.401, 7.956], [6.664, 0.801, 2.531], [1.419, 9.162, 5.493], [7.964, 5.852, 0.987], [6.212, 8.685, 7.945], [7.531, 4.194, 1.272], [5.188, 0.813, 3.435]], "N": [[1.624, 7.867, 0.43], [10.238, 7.582, 2.299], [0.915, 9.086, 4.145], [1.264, 3.583, 9.549], [9.177, 4.723, 8.463], [0.492, 3.676, 4.98], [0.932, 3.515, 2.503], [9.486, 5.204, 3.035], [0.092, 9.85, 0.312], [2.602, 8.284, 8.456], [2.971, 4.134, 1.064], [0.944, 5.555, 1.102], [0.817, 1.374, 3.946], [2.568, 10.104, 10.154], [2.575, 8.27, 5.783], [2.929, 1.369, 5.226], [2.346, 5.882, 9.304], [2.408, 6.334, 6.872], [8.989, 2.725, 3.394], [1.077, 6.584, 4.476], [2.872, 2.179, 2.805], [9.379, 10.211, 2.85], [2.982, 4.014, 7.768], [9.188, 5.607, 6.062], [0.849, 10.018, 6.516], [3.115, 0.437, 7.76], [9.42, 1.993, 10.078], [1.099, 2.441, 7.217], [9.217, 0.221, 8.314]], "Si": [[10.202, 5.277, 4.693], [4.712, 1.517, 5.275], [6.688, 7.921, 3.602], [1.98, 1.066, 6.668], [8.279, 6.047, 9.248], [4.883, 7.105, 0.781], [8.072, 0.262, 5.731], [3.973, 5.591, 4.412], [5.398, 3.81, 5.531], [7.874, 8.322, 9.082], [9.355, 9.104, 1.571], [6.795, 8.542, 5.966], [8.276, 1.13, 3.505], [7.565, 6.274, 6.248], [4.584, 3.375, 8.183], [3.826, 9.557, 2.879], [7.497, 0.927, 7.871], [7.672, 2.615, 0.023], [4.475, 3.392, 0.227], [5.698, 6.997, 8.857], [4.25, 5.165, 2.025], [4.209, 8.13, 4.848], [4.725, 1.092, 7.619], [6.391, 5.628, 4.286]]}}, "structure_relaxed_by_dft": {"cubic_cell_side_angstrom": 10.259, "positions_angstrom": {"B": [[5.69, 3.816, 1.811], [3.884, 1.378, 2.256], [9.03, 6.519, 2.44], [6.555, 9.836, 1.27], [10.064, 3.285, 9.335], [1.36, 9.355, 0.267], [0.668, 3.408, 6.34], [2.62, 7.718, 7.145], [5.391, 0.078, 0.008], [0.658, 7.734, 3.684], [4.645, 1.537, 0.694], [6.966, 2.773, 8.339], [6.411, 1.25, 0.865], [9.832, 0.093, 6.996], [9.793, 0.773, 9.715], [2.834, 9.68, 8.746], [6.815, 7.096, 0.561], [6.081, 10.051, 8.671], [9.851, 4.519, 7.1], [8.477, 3.941, 2.91], [7.634, 8.635, 0.892], [0.838, 6.964, 1.215], [7.789, 4.187, 8.421], [2.223, 3.243, 2.046], [5.514, 2.068, 2.141], [6.803, 4.519, 2.795], [1.804, 4.854, 0.029], [2.228, 6.662, 5.417], [6.37, 4.01, 7.379], [0.309, 0.062, 3.637], [7.671, 7.255, 1.955], [2.262, 1.636, 4.002], [5.797, 9.551, 2.773], [2.172, 7.324, 9.478], [0.261, 2.727, 3.636], [3.681, 0.112, 0.718], [6.836, 5.552, 7.941], [4.909, 9.073, 1.19], [1.889, 3.301, 8.232], [0.365, 4.737, 2.112], [2.643, 5.424, 7.964], [6.635, 0.811, 2.547], [1.429, 9.178, 5.494], [7.924, 5.84, 1.011], [6.079, 8.595, 7.848], [7.463, 4.188, 1.325], [5.148, 0.829, 3.408]], "N": [[1.539, 7.889, 0.403], [10.22, 7.568, 2.32], [0.889, 9.059, 4.168], [1.218, 3.641, 9.43], [9.279, 4.181, 8.408], [0.592, 3.606, 4.916], [0.888, 3.496, 2.431], [9.477, 5.192, 3.056], [0.077, 9.969, 0.387], [2.565, 8.283, 8.43], [2.93, 4.148, 1.012], [0.872, 5.554, 1.06], [0.854, 1.34, 3.864], [2.524, 10.11, 10.092], [2.611, 8.298, 5.753], [2.977, 1.282, 5.186], [2.289, 5.914, 9.279], [2.446, 6.337, 6.855], [8.984, 2.719, 3.392], [1.052, 6.566, 4.503], [2.883, 2.262, 2.815], [9.322, 10.182, 2.934], [3.092, 4.058, 7.793], [9.252, 5.415, 6.118], [0.931, 10.016, 6.555], [3.293, 0.343, 7.731], [9.413, 2.182, 10.049], [1.311, 2.411, 7.183], [9.357, 0.401, 8.344]], "Si": [[10.244, 5.197, 4.706], [4.745, 1.508, 5.244], [6.256, 8.107, 4.084], [2.128, 1.003, 6.681], [8.183, 6.166, 9.321], [4.824, 7.102, 0.705], [8.208, 0.351, 5.788], [3.916, 5.445, 4.352], [5.383, 3.785, 5.572], [7.615, 8.461, 9.181], [9.341, 9.145, 1.6], [7.217, 8.534, 6.15], [8.247, 1.137, 3.543], [7.723, 6.245, 6.242], [4.638, 3.342, 8.207], [3.753, 9.607, 2.747], [7.592, 0.949, 7.913], [7.699, 2.621, 0.087], [4.435, 3.401, 0.226], [5.647, 6.9, 8.778], [4.187, 5.172, 1.993], [3.933, 7.97, 4.537], [4.852, 1.087, 7.62], [6.417, 5.726, 4.3]]}}, "run_times": ["melt and quenches on learned NEPs in LAMMPS, and an anneal on PET-MAD-S 1.6, 6 runs (100 atoms): 2,922 to 7,096 s each on 4 vCPUs (AMD EPYC, Intel Xeon).", "r²SCAN+rVV10 relaxation in VASP, 5 runs (100 atoms): 407 to 1,134 s each on 16 vCPUs (AMD EPYC, Intel Xeon).", "r²SCAN response to a field in VASP, 3 runs (100 atoms): 731 to 1,610 s each on 16 vCPUs (AMD EPYC, Intel Xeon).", "r²SCAN+rVV10 force constants in VASP, with no result: 241 s on 16 vCPUs (Intel Xeon).", "r²SCAN+rVV10 elastic constants in VASP, 5 runs (100 atoms): 603 to 1,476 s each on 16 vCPUs (AMD EPYC).", "HSE06 levels in VASP, 4 runs (100 atoms): 79 to 147 s each on 16 vCPUs (AMD EPYC, Intel Xeon).", "r²SCAN optical spectrum in VASP, 4 runs (100 atoms): 237 to 489 s each on 16 vCPUs (AMD EPYC, Intel Xeon).", "r²SCAN+rVV10 force constants in VASP, 2 runs (100 atoms): 388 to 409 s each on 16 vCPUs (Intel Xeon).", "r²SCAN response to a field in VASP, with no result: 3,175 s on 16 vCPUs (AMD EPYC)."]}